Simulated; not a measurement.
{"formula": "PrFeO3", "space_group": "Pnma", "property": "altermagnetism and spin splitting", "method": {"name": "r²SCAN+U (U = 2.5 eV on Fe)", "program": "our DFT code", "known_error": "Its classing of a given order agreed with a second analysis for all 137 antiferromagnets in our tests, and r²SCAN overstated the largest splitting by 40% in the one metal that we set against photoemission (Yang et al., arXiv:2405.12575)."}, "notes": ["A mean splitting is over a k-mesh with points where symmetry allows no splitting, which in our tests made it typically 5% too low, and can hide most of a small one.", "The class leaves out the moments of the 4f electrons that are held in the core, and so holds only while those have no order of their own.", "The remaining notes are on the crystal's structure and ground state.", "Pr is calculated as trivalent, with its 4f electrons held in the core, so their moment and levels are left out. Its PAW file is pslibrary's, regenerated with an added f projector that was set by agreement with VASP.", "Pr's filled 4f level can really lie above the anions' bands, and narrow the gap greatly.", "In our tests on oxides, the gap in r²SCAN with a U missed measured ones by 0.5 eV on average, and was about as often too wide as too narrow.", "r²SCAN+U can choose the wrong magnetic order, or give one to a crystal that really has none."], "structure": {"cell": {"a": 5.612, "b": 7.827, "c": 5.503}, "sites": [["Pr", "4c", 0.0463, 0.25, 0.489], ["Fe", "4a", 0, 0, 0], ["O", "4c", 0.4794, 0.25, 0.5824], ["O", "8d", 0.2106, 0.5442, 0.711]], "relaxed_in": "r²SCAN+U (U = 2.5 eV on Fe)", "starting_structure": "a measured one from the Crystallography Open Database"}, "values": {"is_altermagnet_without_4f_moments": true, "largest_spin_moment_within_a_sphere_without_4f_moments_μB": 3.93, "wave_type": "d", "mean_splitting_in_the_top_1_eV_of_filled_states_eV": 0.01, "mean_splitting_in_the_bottom_1_eV_of_empty_states_eV": 0.004, "largest_splitting_in_those_filled_states_eV": 0.063, "is_clearly_below_other_sorts_of_order": true, "best_other_order_less_best_altermagnet_meV_per_magnetic_atom": 33}, "ground_state": {"method": "r²SCAN+U", "program": "our DFT code", "energy_above_hull_meV_per_atom": 0, "magnetic_order_without_4f_moments": "antiferromagnetic"}, "notes_on_the_results": {"notes": ["In the calculated order, spins are opposed in all of the Fe–Fe pairs at 3.91 Å and in all at 3.93 Å. The real crystal's pattern can be another.", "It is an altermagnet, of d-wave type. No translation or inversion takes one spin's atoms to the other's, but a twofold screw rotation does. So the two spins' bands are split, with a sign that changes across two surfaces through Γ. Of the orders that were searched, the best that isn't an altermagnet lies 33 meV per Fe higher. That compares the best order of each sort on the structure and k-points of the search's rougher runs, and so leaves out what each gains by relaxing. An order that alternates from cell to cell is no altermagnet. For each of the 7 distinct ways to double the cell, the one that is most like this order was also run, with no atom moved from this order's own relaxed structure. The lowest of those, which alternates across the (010) planes, lies 34 meV per Fe higher. The energy that is given for the best other order counts the lowest of the doubled cells too.", "The splittings leave out spin–orbit coupling, and are between each band and the same band of the other spin at its k-point. The largest splitting found in the top 1 eV of the filled states is 0.063 eV, between −1.06 and −0.99 eV from the valence top, at a point near k = (0.42, 0.17, 0.08). Bands are paired in order of energy, which understates a splitting where they cross. Here k is in the reciprocal axes of the conventional cell."]}, "run_times": {"this_property": ["Our DFT code, r²SCAN+U single point, 8 runs (spin-polarised): from 18 s (20 atoms, 128 k-points) to 86 s (40 atoms, 64 k-points) on 16 vCPUs (AMD EPYC), summing to 6.8 min."]}}